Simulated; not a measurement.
{"formula": "CuCrO2", "space_group": "R-3m", "property": "the optical frequencies, with the atoms that move in each", "method": {"name": "lattice dynamics at Γ, starting from the crystal as relaxed in r²SCAN+U (U = 1 eV on Cr)", "program": "our DFT code", "run_in": "r²SCAN+U", "as_run": ["Our DFT code calculated the vibrations at Γ from displacements in r²SCAN+U, for the relaxed crystal, in its magnetic order and averaged over that order's domains."], "in_general": "The harmonic frequencies at the zone centre of the primitive cell are calculated in the ground state's own method and magnetic order, for a metal or an insulator. They leave out the longitudinal shift, anharmonicity and the rest of the zone, so they can't show that a crystal is stable. Against 15 or more crystals' measurements, r²SCAN's and HSE06's highest frequency was typically 2 or 3% off, more if soft. Our DFT code gives the force constants, or VASP the forces on displaced atoms, from which our own scripts take them. The scripts impose the crystal's symmetry and the acoustic sum rule, and find the modes."}, "values": {"lowest_optical_vibration_at_Γ_in_cm⁻¹": 145, "highest_vibration_at_Γ_without_the_longitudinal_shift_in_cm⁻¹": 703}, "structure": {"cell": {"a": 2.972, "c": 17.095}, "sites": [["Cu", "3a", 0, 0, 0], ["Cr", "3b", 0, 0, 0.5], ["O", "6c", 0, 0, 0.1074]], "relaxed_in": "r²SCAN+U (U = 1 eV on Cr)", "starting_structure": "a measured one from the Crystallography Open Database"}, "notes_on_the_results": {"notes": ["Our DFT code calculated the vibrations at Γ from displacements in r²SCAN+U, for the relaxed crystal, in its magnetic order and averaged over that order's domains.", "Optical vibrations at Γ in cm⁻¹, each with the element that has the largest share of its kinetic energy: 145 (×2, 56% Cu), 380 (53% Cr), 457 (×2, 100% O), 505 (×2, 68% O), 690 (78% O), 703 (100% O). In a polar crystal these are the transverse frequencies.", "Each element's frequency in cm⁻¹, if one of its atoms moved in every primitive cell, all in step, with the other atoms held, as a root mean square over sites and directions: Cu 217, Cr 321 and O 522. That leaves out the forces between an atom and its own copies, the nearest 3.0 Å away, so an atom that moved alone could be far faster. The root mean square of all the frequencies at Γ, with the three acoustic ones as zero, is 417 cm⁻¹."]}, "run_times": {"this_calculation": ["Our DFT code, r²SCAN+U finite-difference Γ-point phonons with their ground state (8 atoms, 168 k-points, spin-polarised): 4.3 min on 16 vCPUs (AMD EPYC)."]}}